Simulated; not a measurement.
{"formula": "HgBeSe2", "space_group": "Pna2_1", "property": "point defect", "of": {"defect": "interstitial Be"}, "method": {"name": "r²SCAN supercell at one k-point, searched from several starting structures in PBEsol, corrected for its size, and set against HSE06's band edges", "program": "VASP 6.6.1, with our DFT code for the band edges and the permittivity, and pydefect 0.10.1 for the correction"}, "notes": ["Charges from +2 to 0 were calculated, in a supercell of 48 atoms whose images lie 9.5 Å apart. There, at one mean-value k-point, away from Γ, VASP relaxed seven defect structures with PBEsol, and then, with r²SCAN, the best at each charge that the defect held. A relaxation stops, often at its first step in the second functional, once it is predicted to gain under 4 meV more in the first or 8 meV in the second, and that gain is counted. One that runs out of steps may have up to 50 meV left. The size correction (after Kumagai and Oba) uses a static permittivity of 13.3 to 14.6 by axis.", "Only its likeliest places were calculated, so a lower one may have been missed. Only the nearest neighbours are listed, so longer bonds may be left out.", "The remaining notes are on the crystal's structure and ground state.", "The gap in r²SCAN is typically 20 to 30% too narrow, by our tests.", "With spin–orbit coupling a gap in r²SCAN is usually too narrow, so it needn't be nearer the real one than the gap without."], "caution": "Some of these results are doubtful; see the notes after them.", "structure": {"cell": {"a": 6.797, "b": 8.027, "c": 6.567}, "sites": [["Hg", "4a", 0.0879, 0.1249, 0], ["Be", "4a", 0.0712, 0.6256, 0.0068], ["Se", "4a", 0.0536, 0.5962, 0.6653], ["Se", "4a", 0.1103, 0.1527, 0.5978]], "relaxed_in": "r²SCAN", "starting_structure": "a calculated one from the Alexandria database"}, "values": {"host_band_gap_eV": 1.92, "stable_charges": null, "transition_levels": [{"charges": "+2/+1", "above_valence_band_eV": null, "below_conduction_band_eV": null}, {"charges": "+1/0", "above_valence_band_eV": null, "below_conduction_band_eV": null}], "formation_energy_with_fermi_level_at_valence_band_top_eV": {"+2": 0.07, "+1": null, "0": 3.06}, "formation_energy_with_fermi_level_in_mid_gap_eV": null, "growth_for_these_energies": {"favours_the_defect": "most", "chemical_potentials_from_elements_at_0_K_eV": {"Be": -1.35}, "in_equilibrium_with": ["the phases into which the crystal would decompose, in its place", "elemental Hg", "solid BeSe from the Materials Project", "solid HgSe from the Materials Project"]}, "opposite_growth": {"chemical_potentials_from_elements_at_0_K_eV": {"Be": -1.88}, "in_equilibrium_with": ["the phases into which the crystal would decompose, in its place", "elemental Se", "solid BeSe from the Materials Project"], "adds_to_formation_energy_eV": 0.52}, "unpaired_electrons": {"+2": 0, "+1": 1, "0": 0}}, "ground_state": {"method": "r²SCAN", "program": "our DFT code", "energy_above_hull_meV_per_atom": 30, "magnetic_order": "none"}, "notes_on_the_results": {"notes": ["Aligned by the mean electrostatic potential, HSE06's valence-band top lies 0.29 eV below r²SCAN's, and its conduction-band bottom 0.18 eV above r²SCAN's, whose gap is 1.45 eV with the supercell's settings. These values leave out spin–orbit coupling, which narrows the ground state's gap by 0.10 eV. Unless it is said below, a deep level stays put while those edges move, so its depth changes by that edge's shift.", "The charges' crossing (+2/0) lies 1.49 eV above the valence-band top.", "At a charge of +2, it has 3 Se at 2.16 Å and 1 Be at 2.55 Å. At a charge of 0, it has 1 Hg at 2.23 Å and 3 Se at 2.29 Å. At a charge of +1 the defect has the localised electron. 28% of its orbital is on one Hg, with 47% in all on four Se and 7% on one Be nearby. The Hg's 4 bonds to Se, of 2.49 to 3.10 Å, lengthen by between 0.10 and 0.17 Å.", "These energies put the crystal 30 meV per atom above its competing phases of other formulas, so it is taken as level with them, which narrows the chemical potentials' range or fixes them. From its element at 0 K, whatever else that would form, it costs 1.36 eV less.", "The following capture's numbers are only for information, and aren't settled, since the energy of one of its two charges isn't. At a charge of +1 the defect can capture a hole from the valence-band top, which frees 1.29 eV. The atoms then move, by 5.8 amu^½ Å in mass-weighted distance, and give 0.62 eV to phonons, so the emission peaks at 0.67 eV. Of that relaxation, 0.12 eV is the correction for the cell's size, mostly for the ions' polarisation beyond it. The motion and its forces are only those within the cell. By the forces that set off that motion, the phonons' mean energy is 34 meV, and so the Huang–Rhys factor is 18. That makes the band 0.34 eV wide at half its height in the cold, and 0.45 eV at 300 K. The two states' parabolas cross 0.18 eV up, which is the classical barrier to capture without light. Any error in HSE06's gap passes into these energies.", "No run was made at a negative charge, since the search stops where PBEsol shows no level of the defect's own for more electrons, so such a state isn't ruled out.", "At a charge of +1 the electron is loosely trapped. In our tests such ones came out up to 1.1 eV deeper than in HSE06, so that charge's energy and levels aren't settled. That charge may be the lowest in mid-gap, so the energy there isn't settled.", "These numbers aren't settled, and are only for information. The charges that came out stable are +2, +1 and 0. With the Fermi level at the valence-band top, the formation energy came out at 1.36 eV at a charge of +1. A localised carrier's energy is from an orbital of the distorted cell without it, and moves with its band edge from r²SCAN to HSE06. Counted from the valence-band top, the runs put the level (+2/+1) at 1.29 eV and the level (+1/0) at 1.70 eV. In mid-gap the formation energy came out at 1.99 eV."], "on_the_method": {"known_error": "This sort of defect wasn't checked systematically, but donors' levels deeper than 0.1 eV were 0.4 eV from measured ones on average, and anion vacancies' 0.6 eV; formation energies were 0.5 eV off for Schottky and Frenkel pairs, nearly all in halides, and a like calculation of neutral oxygen vacancies was 0.8 eV off."}}, "run_times": {"this_property": ["Our DFT code, r²SCAN single point (16 atoms, 36 k-points): 16 s on 4 vCPUs (AMD EPYC).", "Our DFT code, HSE06 single point (16 atoms, 54 k-points): 5.3 min on 16 vCPUs (Intel Xeon).", "Our DFT code, r²SCAN single point with band energies (16 atoms, 54 k-points, bands at 4 k-points): 27 s on 4 vCPUs (AMD EPYC).", "Our DFT code, r²SCAN DFPT Γ-point phonons, permittivity and Born charges with their ground state (16 atoms, 72 k-points, further k-points of its own for the field's response): 3.0 min on 16 vCPUs (AMD EPYC).", "pydefect, finite-size charge corrections, 11 runs: 2 to 4 s each on 4 vCPUs (AMD EPYC), summing to 34 s.", "Its runs, timed or not, include those on the perfect crystal, and any on an element, but not those behind its hull of competing phases."]}}